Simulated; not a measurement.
{"formula": "Pd5AgAu6", "space_group": "Cmmm", "property": "optical response and colour of a metal", "method": {"name": "r²SCAN", "program": "dft", "known_error": "In our tests on 21 metals, its reflectance near 633 nm missed the measured one by 4 percentage points in the median, but by 19 to 28 in copper, TiN and AuAl₂, and in an earlier test by 38 in VN."}, "notes": ["The spectrum is that of independent particles, without local fields or spin–orbit coupling. The free electrons' damping isn't calculated, but taken as 0.1 eV. The transitions between bands are smeared by 0.1 eV, and their lifetimes, which would smooth peaks and dips, are left out.", "A reflectance is a flat surface's at normal incidence, and the colour is that of its mirror reflection in daylight. They and ε are means over polarisations. The film is free-standing and has that mean ε, and the sunlight is AM1.5G. The sphere is far smaller than the wavelength, and a value for a range is a mean over photon energy.", "r²SCAN puts the filled d bands of Au too high, so any transitions from them begin too low, in a true metal by some tenths of an eV.", "The lowest plasmon is taken as the first energy at which ε₁ rises through zero with an ε₂ under 2, or under 5 if that zero is sharp. The strongest peak of energy loss can lie far higher. Over 8 eV ε₁ often grazes zero, so the plasmon can be many eV wide, and another zero could have counted. Its energy hasn't been tested against measurement."], "values": {"unscreened_plasma_energy_of_free_electrons_eV": 5.85, "least_unscreened_plasma_energy_over_polarisations_eV": 5.11, "polarisation_of_plasmon_and_onset": "along a", "lowest_plasmon_eV": 22.23, "interband_onset_eV": null, "reflectance_percent": {"450 nm": 51, "550 nm": 56, "633 nm": 60, "650 nm": 60}, "permittivity_at_633_nm": {"ε1": -6.5, "ε2": 16}, "interband_ε2": {"0.5 eV": 35, "0.75 eV": 26, "1 eV": 24, "1.25 eV": 21, "1.5 eV": 20, "2 eV": 15, "3 eV": 12, "5 eV": 5.0}, "plasmonic_quality_−ε1/ε2_at_633_nm": 0.41, "colour_CIELAB": {"L*": 80, "a*": 1, "b*": 5, "C*": 5}, "sunlight_absorbed_by_an_opaque_piece_percent": 35, "daylight_through_a_10_nm_film_percent": 29, "width_of_hyperbolic_range_eV": 0.0, "absorption_of_a_small_sphere_in_water_um2_per_um3": {"400 to 700 nm": 20, "700 to 1350 nm": 5.5}, "mean_interband_ε2_from_800_to_2500_nm": 24}, "structure": {"cell": {"a": 4.044, "b": 12.113, "c": 8.002}, "sites": [["Pd", "2a", 0, 0, 0], ["Pd", "4i", 0, 0.3335, 0], ["Pd", "4j", 0, 0.333, 0.5], ["Ag", "2d", 0, 0, 0.5], ["Au", "4l", 0, 0.5, 0.247], ["Au", "8n", 0, 0.1676, 0.2487]], "relaxed_in": "r²SCAN", "starting_structure": "a calculated one from the Alexandria database"}, "ground_state": {"method": "r²SCAN", "program": "dft", "energy_above_hull_meV_per_atom": 8, "magnetic_order": "none"}, "notes_on_the_results": {"notes": ["The free electrons' plasma energy is 5.85 eV (6.5 along a, 5.9 along b and 5.1 along c). The plasmon is given for light polarised along a, where the crystal conducts best. That polarisation's ε₁ first rises through zero at 6.95 eV, but with an ε₂ of 3.5 that is too damped to count as a plasmon. With such a loss a zero counts only if its width is under a fifth of its energy, and this one's width is more than that energy. The lowest zero that is sharp, or has little loss, is the plasmon at 22.23 eV.", "For light polarised along a, the ε₂ of the transitions between bands is already over 1 at 0.3 eV, the lowest energy that is looked at, so no onset is given. A clear window, in which it stays under 1 just above the plasmon, is looked for only where the plasmon lies under 5 eV.", "The absorption of a small sphere of it in water has no strong, clear peak between 0.5 and 5 eV, but rises to 86 μm² per μm³ by 5 eV. The sphere's plasmon needs ε₁ near −3.5 and a small ε₂.", "From 5.94 eV to 6.94 eV, ε₁ is negative for one polarisation and positive for another. But to count as hyperbolic it has to be larger in size than ε₂ in both, and no such range is 0.05 eV wide. Within that stretch it comes nearest at 6.45 eV, where ε is −0.27 + 4.0i along a, −0.30 + 3.9i along b and 0.30 + 3.9i along c."]}, "run_times": {"this_property": ["r²SCAN single point with independent-particle optics (12 atoms, 324 k-points, 198 bands, k·p interpolation between the k-points): 4.5 min on 4 vCPUs (AMD EPYC)."]}}